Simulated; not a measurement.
{"formula": "UCrP", "space_group": "P2_1/m", "property": "magnetic ground state among collinear orders", "method": {"name": "r²SCAN", "program": "dft", "known_error": "On metals of V to Ni other than oxides and halides in our tests, it told rightly whether a magnet has a net moment or is an antiferromagnet in 82 of 96, made strong magnets' net moments 14% too large on average, and gave moments to 13 of 22 that have no magnetic order. Its competing phases and elements may have used any of our builds. Put on one zero, their energies agreed within 0.13 meV per atom in nine of ten, but about one magnetic run in fifty ended in another state."}, "notes": ["The moments are spins alone, and a site's is that within a sphere whose radius is about 0.4 of its atom's shortest bond.", "The values with spin–orbit coupling rest on a further run, with no atom moved and the spins started along c. All the others leave it out.", "r²SCAN puts the magnetic metals Cr, Fe and Co too low in energy beside many of their compounds, so one that has been made can seem unstable, most of all where that element is among its competing phases.", "Plain r²SCAN's moments in the antiferromagnetic metals that we tested were about right where the measured ones are large, but 1 to 2 μB too high where those are about 2 μB or less. Plain r²SCAN also gives moments, small or large, to many metals that have no magnetic order.", "DFT can miss strong correlation in the 5f bands of uranium, so the real states at the Fermi level may be quite different.", "r²SCAN's large moments on Cr made several metals' volumes over 5% too large in our tests."], "caution": "Some of these results are doubtful; see the notes after them.", "values": {"magnetic_order": "antiferromagnetic", "kind_of_order_is_decided_in_this_method": true, "net_moment_μB_per_formula_unit": 0.0, "site_moments_μB": {"U": [0.1, -0.1], "Cr": [2.62, -2.62]}, "with_spin_orbit": {"sizes_of_spin_moments_μB": {"Cr": 2.61}}, "without_it_on_the_same_k_points": {"sizes_of_spin_moments_μB": {"Cr": 2.62}}, "list_of_orders": [{"order": "the ground state's order (spins opposed in all of the Cr–Cr pairs at 2.62 Å, all at 2.66 Å and all at 7.03 Å)", "energy_meV_per_magnetic_atom": -386}, {"order": "spins opposed in all of the Cr–Cr pairs at 2.62 Å, all at 2.66 Å and none at 7.03 Å", "energy_meV_per_magnetic_atom": -356}, {"order": "spins opposed in half of the Cr–Cr pairs at 2.62 Å, half at 2.66 Å and none at 7.03 Å", "energy_meV_per_magnetic_atom": -126}, {"order": "spins opposed in none of the Cr–Cr pairs at 2.62 Å, all at 2.66 Å and all at 7.03 Å", "energy_meV_per_magnetic_atom": -77}, {"order": "parallel spins", "energy_meV_per_magnetic_atom": 0}]}, "structure": {"cell": {"a": 3.773, "b": 3.691, "c": 7.026, "beta": 97.68}, "sites": [["U", "2e", 0.1533, 0.25, 0.1053], ["Cr", "2e", 0.7535, 0.25, 0.5009], ["P", "2e", 0.3128, 0.25, 0.7237]], "relaxed_in": "r²SCAN", "starting_structure": "a calculated one from the Alexandria database"}, "ground_state": {"method": "r²SCAN", "program": "dft", "energy_above_hull_meV_per_atom": 195}, "notes_on_the_results": {"notes": ["By their coarse meshes of k-points, the list's energies can be several meV off.", "The crystal's relaxation began in space group P-1 with 6 atoms in the primitive cell, and ended within 0.03 Å of the higher symmetry of space group P2_1/m.", "Spins are opposed in all of the Cr–Cr pairs at 2.62 Å and in all at 2.66 Å.", "This is the lowest state found from 30 collinear starts. The list's distances and energies, per Cr, are from rougher runs with fewer k-points, on one structure close to the final one. With the two compared states relaxed and with the full k-points, this state lies 279 meV per Cr below parallel spins. The list leaves out further states, from −76 up."]}}